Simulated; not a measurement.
{"formula": "Na3Ta2NbN6", "space_group": "C2/m", "property": "Bader charges", "method": {"name": "r²SCAN, with Bader's analysis of the density", "program": "our DFT code", "known_error": "In our tests on over 100 crystals, our DFT code's and VASP's mean charges of an element differed by 0.01 e in the median, and by about 0.3 e at most, in perchlorates, where our DFT code's match a calculation with all the electrons."}, "notes": ["A Bader charge is not an oxidation state: in a salt it's usually smaller, and in an alloy it also counts how the atoms share the space.", "Our own script averages the atoms' charges, and gives any maximum of the density on a bond between two like atoms of a non-metal or metalloid to those atoms.", "The values leave out spin–orbit coupling.", "The remaining notes are on the crystal's structure and ground state.", "The gap in r²SCAN is typically 20 to 30% too narrow, by our tests."], "values": {"mean_charges_e": {"Na": 0.85, "Ta": 2.61, "Nb": 2.46, "N": -1.7}, "mean_basin_volumes_Å3": {"Na": 7.9, "Ta": 9.8, "Nb": 9.8, "N": 14.9}}, "structure": {"cell": {"a": 5.409, "b": 9.368, "c": 5.914, "beta": 107.75}, "sites": [["Na", "2a", 0, 0, 0], ["Na", "4g", 0, 0.3337, 0], ["Ta", "4h", 0, 0.1667, 0.5], ["Nb", "2d", 0, 0.5, 0.5], ["N", "4i", 0.2299, 0, 0.6932], ["N", "8j", 0.2317, 0.3328, 0.6932]], "relaxed_in": "r²SCAN", "starting_structure": "a calculated one from the Alexandria database"}, "ground_state": {"method": "r²SCAN", "program": "our DFT code", "energy_above_hull_meV_per_atom": 5, "magnetic_order": "none"}, "run_times": {"this_property": ["Our DFT code, r²SCAN single point with Bader charges (12 atoms, 256 k-points): 32 s on 4 vCPUs (Intel Xeon)."]}}